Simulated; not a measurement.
{"material": "amorphous SiO₂/largely crystalline HfO₂ with an oxide layer of 75% Mg and 25% B", "family": "dipole layers between amorphous silica and largely crystalline hafnia", "design": {"dopant": "Mg", "codopant": "B", "share": 25}, "added_cations_1e14_per_cm2": {"B": 1.81, "Mg": 5.44}, "method": "Learned potentials made this structure. NEP89 quenched the two films, and PET-MAD relaxed them, and then, with every mass set to 25 u, melted the middle of the stack at 5000 K, held it at 3200 K for 4.5 ps, cooled it to 1400 K in 9 ps and then to 100 K, and relaxed it. r²SCAN at 500 eV (PAW, Γ point, dipole correction) then relaxed it for up to 12 steps, towards 0.12 eV/Å. Atoms tagged 0 stayed where the potentials put them, and those tagged 2 moved as one body. The undoped stacks' and crystalline oxides' values were calculated beforehand in the DFT code, with the same PAW files. A threshold shift is the vacuum step of a blank, which is the same stack with a layer of HfO₂, less this stack's.", "check_against_measurements": "This method missed its check: for six elements, differences between mean shifts were 0.32 V off, where 0.25 was allowed and predicting no change gives 0.44. That supports a large change's direction, and not its size. The other quantities are unchecked.", "limits": "There is no silicon channel, gate metal or fixed charge, and the layer was put at the interface by hand. The potentials have no explicit long-range electrostatics. PET-MAD's energies favour large dipoles more than r²SCAN's do, so it probably exaggerates differences between layers. The slab's free faces can set its gap. The melt's height is fixed by an assumed volume for each oxide, which the added thickness mostly repeats.", "note": "This is one small glass. Its step scatters from glass to glass by 0.6 to 1.2 V, depending on the layer, so only the mean of many is a prediction. A state's shares are as the DFT code divides it among the atoms, and another division would give other shares.", "zero_of_the_shifts": "The blank only adds HfO₂ to HfO₂, which should shift nothing, yet its vacuum step lies 0.26 ± 0.05 V from that of the stack with no layer, for an unknown cause. So the zero of these shifts is unsure by about that much, and those from the blank were mostly more negative than the measured ones. This layer's mean shift is negative from the blank and positive from the stack with no layer, so the calculation doesn't show which way it moves a threshold.", "threshold_shift_of_all_cells_V": {"mean": -0.248, "standard_error": 0.075, "cells": 127, "mean_from_the_stack_with_no_layer": 0.017}, "r2SCAN": {"vacuum_step_hafnia_less_silica_eV": -2.749, "slab_gap_eV": 3.026, "highest_filled_state_shares": {"O": 0.94, "Si": 0.04, "Hf": 0.0, "Mg": 0.02, "B": 0.0}, "lowest_empty_state_shares": {"O": 0.4, "Si": 0.0, "Hf": 0.59, "Mg": 0.0, "B": 0.0}, "threshold_shift_V": 0.844, "largest_force_left_eV_per_angstrom": 0.068, "dopants": {"B": {"effective_coordination_number": 2.79, "oxygen_bond_angstrom": 1.362, "share_of_its_oxygens_on_Si": 0.67, "share_of_its_oxygens_on_Hf": 0.17}, "Mg": {"effective_coordination_number": 4.08, "oxygen_bond_angstrom": 1.983, "share_of_its_oxygens_on_Si": 0.7, "share_of_its_oxygens_on_Hf": 0.45}}, "Si_O_Si_bridges": 36, "oxygens_on_one_Si": 24, "O_O_bonds": 0}, "structure_from_the_learned_potentials": {"cell_angstrom": [10.5, 10.5, 28.0], "elements": "O O O O O Si O Si O O O O Si O Si O Si O Si O O O O Si O Si Si Si O Si O O O Si O Si Si O Si Si O O Si O O Si O Si O O O O O O O Si Si O O O O Si O O O O O O Si O O Si O Hf O O O O Hf Hf O O Hf O O Hf O O Hf O Hf O O O O O Hf O Hf O O O O O O O Hf O O O Hf Hf Hf O O Hf O Hf Hf O O O Hf Hf Hf O O O O O O Hf Hf Hf O O Hf O O O O O O Hf Mg O B O Mg O Mg Mg O B Mg O O O O O Mg", "tags": "00010111010101100110000000010110111000000010110111001100010111111011110112222121121122112121222212112222122121122112121222111122211211121111121211111111111111111", "positions_angstrom": [[1.98, 3.914, 7.937], [7.871, 2.614, 8.055], [5.545, 5.747, 6.559], [5.738, 8.195, 10.509], [4.013, 0.08, 5.978], [9.278, 2.564, 12.262], [5.173, 5.553, 10.394], [0.294, 5.285, 11.637], [9.98, 6.447, 5.177], [5.466, 3.288, 13.061], [4.756, 4.007, 8.326], [2.202, 9.664, 12.624], [0.583, 4.335, 8.666], [2.617, 7.969, 14.902], [3.473, 9.013, 11.868], [0.914, 9.46, 8.916], [7.845, 2.907, 6.44], [8.023, 2.842, 13.202], [2.12, 10.461, 9.526], [8.814, 4.104, 5.918], [8.344, 1.584, 5.604], [6.611, 7.559, 8.236], [1.002, 4.284, 5.523], [5.262, 9.753, 6.595], [1.362, 9.98, 6.402], [8.335, 0.04, 6.126], [10.143, 5.045, 6.017], [4.734, 2.322, 12.062], [5.351, 8.254, 5.971], [1.757, 4.681, 14.369], [10.4, 1.639, 12.822], [2.798, 0.661, 8.23], [5.589, 0.943, 11.873], [3.986, 7.966, 15.651], [1.213, 5.658, 15.525], [9.176, 7.733, 5.815], [5.084, 4.227, 6.757], [10.095, 8.07, 7.112], [2.203, 3.553, 6.349], [0.196, 9.522, 7.467], [6.27, 3.27, 6.189], [4.989, 9.603, 8.182], [1.582, 0.93, 17.009], [9.394, 0.018, 7.382], [8.768, 1.891, 10.716], [5.508, 4.1, 9.776], [2.123, 1.965, 6.044], [5.292, 6.881, 11.339], [3.33, 1.882, 12.871], [3.387, 4.473, 14.57], [6.756, 10.362, 6.466], [8.835, 9.25, 5.198], [3.796, 7.396, 11.857], [1.36, 3.152, 14.739], [10.26, 2.956, 8.839], [2.582, 0.539, 6.631], [6.294, 7.138, 6.688], [3.251, 9.588, 10.352], [7.734, 7.048, 6.007], [6.351, 6.422, 12.492], [7.201, 3.882, 10.015], [6.38, 9.796, 15.322], [4.944, 2.758, 15.734], [1.38, 5.035, 12.829], [1.369, 1.031, 10.393], [10.331, 5.324, 7.62], [4.666, 2.967, 10.589], [0.836, 5.097, 10.102], [8.582, 2.926, 9.447], [4.777, 9.478, 12.841], [3.7, 4.014, 5.94], [6.218, 8.9, 9.117], [6.424, 5.059, 17.546], [1.67, 7.351, 21.296], [5.168, 0.668, 22.823], [10.42, 0.982, 20.997], [5.167, 3.476, 22.761], [0.131, 1.765, 17.258], [8.671, 2.101, 21.29], [3.146, 2.314, 14.907], [1.904, 0.516, 15.446], [1.668, 0.669, 22.818], [3.286, 3.399, 18.608], [7.414, 8.698, 14.673], [5.171, 8.729, 22.769], [5.171, 7.352, 21.3], [1.624, 7.668, 19.097], [10.419, 7.363, 17.106], [3.421, 10.017, 22.395], [5.147, 7.759, 19.263], [10.422, 10.019, 22.393], [9.632, 4.128, 11.744], [3.419, 0.983, 21.003], [8.67, 5.916, 22.82], [5.165, 5.915, 22.823], [6.924, 8.76, 20.818], [3.514, 8.972, 18.782], [10.42, 6.235, 21.001], [8.712, 0.879, 17.367], [4.985, 10.233, 18.592], [1.668, 5.915, 22.816], [3.419, 6.236, 21.0], [1.666, 3.476, 22.756], [6.919, 6.236, 21.008], [5.151, 2.723, 19.025], [3.413, 3.505, 20.806], [10.417, 4.765, 22.385], [5.007, 6.78, 15.283], [10.419, 8.756, 20.815], [8.842, 4.607, 18.48], [10.442, 3.356, 18.734], [3.416, 4.765, 22.387], [5.168, 2.101, 21.294], [8.675, 2.149, 19.124], [1.293, 4.77, 18.437], [6.921, 10.018, 22.399], [1.702, 10.155, 18.057], [1.668, 2.1, 21.287], [6.646, 9.136, 18.734], [1.673, 8.727, 22.764], [8.668, 3.477, 22.759], [10.415, 3.506, 20.802], [9.293, 8.207, 15.408], [1.81, 6.318, 17.287], [10.32, 8.762, 18.603], [8.602, 10.031, 18.854], [6.918, 3.51, 20.808], [6.92, 0.986, 21.009], [8.671, 8.728, 22.772], [7.026, 7.909, 17.272], [10.368, 8.286, 13.778], [6.918, 4.766, 22.392], [7.029, 3.395, 18.494], [5.041, 4.788, 15.833], [9.83, 9.779, 16.592], [8.674, 0.67, 22.82], [8.099, 6.276, 17.547], [1.66, 2.334, 19.279], [6.189, 0.442, 14.128], [8.806, 7.44, 19.163], [10.181, 6.762, 11.885], [3.428, 8.759, 20.813], [3.427, 7.707, 17.205], [8.671, 7.355, 21.301], [9.012, 10.296, 10.344], [7.425, 9.87, 9.424], [5.53, 0.086, 12.913], [2.778, 2.078, 17.092], [6.766, 6.755, 14.387], [3.554, 4.975, 17.398], [6.94, 4.489, 12.715], [1.535, 9.368, 14.343], [8.5, 6.421, 15.594], [10.066, 8.076, 12.34], [1.584, 1.034, 12.222], [9.652, 9.09, 11.643], [7.057, 10.44, 16.634], [6.656, 4.758, 14.732], [4.879, 9.325, 15.69], [7.588, 2.484, 16.794], [6.704, 2.627, 14.66]]}, "structure_after_r2SCAN": {"cell_angstrom": [10.5, 10.5, 28.0], "elements": "O O O O O Si O Si O O O O Si O Si O Si O Si O O O O Si O Si Si Si O Si O O O Si O Si Si O Si Si O O Si O O Si O Si O O O O O O O Si Si O O O O Si O O O O O O Si O O Si O Hf O O O O Hf Hf O O Hf O O Hf O O Hf O Hf O O O O O Hf O Hf O O O O O O O Hf O O O Hf Hf Hf O O Hf O Hf Hf O O O Hf Hf Hf O O O O O O Hf Hf Hf O O Hf O O O O O O Hf Mg O B O Mg O Mg Mg O B Mg O O O O O Mg", "tags": "00010111010101100110000000010110111000000010110111001100010111111011110112222121121122112121222212112222122121122112121222111122211211121111121211111111111111111", "positions_angstrom": [[1.98, 3.914, 7.937], [7.871, 2.614, 8.055], [5.545, 5.747, 6.559], [5.688, 8.175, 10.491], [4.013, 0.08, 5.978], [9.19, 2.48, 12.224], [5.128, 5.517, 10.367], [0.202, 5.231, 11.597], [9.98, 6.447, 5.177], [5.35, 3.207, 13.027], [4.756, 4.007, 8.326], [2.095, 9.597, 12.542], [0.583, 4.335, 8.666], [2.461, 7.883, 14.74], [3.387, 8.959, 11.812], [0.914, 9.46, 8.916], [7.845, 2.907, 6.44], [7.931, 2.801, 13.151], [2.101, 10.472, 9.51], [8.814, 4.104, 5.918], [8.344, 1.584, 5.604], [6.611, 7.559, 8.236], [1.002, 4.284, 5.523], [5.262, 9.753, 6.595], [1.362, 9.98, 6.402], [8.335, 0.04, 6.126], [10.143, 5.045, 6.017], [4.622, 2.262, 12.002], [5.351, 8.254, 5.971], [1.621, 4.618, 14.311], [10.26, 1.5, 12.809], [2.798, 0.661, 8.23], [5.476, 0.883, 11.816], [3.8, 7.89, 15.536], [1.058, 5.581, 15.472], [9.176, 7.733, 5.815], [5.084, 4.227, 6.757], [10.095, 8.07, 7.112], [2.203, 3.553, 6.349], [0.196, 9.522, 7.467], [6.27, 3.27, 6.189], [4.989, 9.603, 8.182], [1.401, 0.838, 16.891], [9.394, 0.018, 7.382], [8.729, 1.834, 10.671], [5.482, 4.063, 9.768], [2.123, 1.965, 6.044], [5.223, 6.854, 11.286], [3.22, 1.814, 12.812], [3.245, 4.401, 14.519], [6.756, 10.362, 6.466], [8.835, 9.25, 5.198], [3.714, 7.346, 11.784], [1.222, 3.084, 14.65], [10.26, 2.956, 8.839], [2.582, 0.539, 6.631], [6.294, 7.138, 6.688], [3.228, 9.582, 10.318], [7.734, 7.048, 6.007], [6.266, 6.376, 12.445], [7.168, 3.848, 10.048], [6.196, 9.719, 15.248], [4.788, 2.703, 15.706], [1.293, 5.016, 12.783], [1.334, 1.044, 10.361], [10.331, 5.324, 7.62], [4.596, 2.942, 10.553], [0.81, 5.104, 10.095], [8.579, 2.921, 9.441], [4.671, 9.419, 12.808], [3.7, 4.014, 5.94], [6.2, 8.891, 9.112], [6.27, 4.97, 17.451], [1.448, 7.267, 21.181], [4.946, 0.584, 22.709], [10.198, 0.897, 20.882], [4.945, 3.391, 22.646], [-0.054, 1.656, 17.15], [8.449, 2.017, 21.176], [3.018, 2.254, 14.826], [1.733, 0.43, 15.338], [1.446, 0.584, 22.704], [3.082, 3.307, 18.495], [7.234, 8.634, 14.597], [4.95, 8.644, 22.655], [4.949, 7.268, 21.185], [1.412, 7.575, 18.996], [10.169, 7.219, 17.041], [3.199, 9.932, 22.28], [4.936, 7.659, 19.139], [10.2, 9.934, 22.278], [9.6, 4.02, 11.684], [3.198, 0.898, 20.888], [8.448, 5.831, 22.706], [4.943, 5.83, 22.708], [6.702, 8.676, 20.703], [3.323, 8.905, 18.665], [10.198, 6.15, 20.886], [8.53, 0.773, 17.276], [4.81, 10.129, 18.479], [1.446, 5.83, 22.702], [3.198, 6.151, 20.886], [1.444, 3.391, 22.641], [6.697, 6.152, 20.893], [4.947, 2.64, 18.93], [3.191, 3.42, 20.691], [10.195, 4.68, 22.271], [4.84, 6.713, 15.205], [10.198, 8.671, 20.7], [8.653, 4.496, 18.378], [10.246, 3.248, 18.622], [3.194, 4.681, 22.272], [4.947, 2.016, 21.179], [8.471, 2.049, 19.018], [1.106, 4.657, 18.359], [6.699, 9.934, 22.284], [1.53, 10.072, 17.945], [1.447, 2.016, 21.173], [6.463, 9.005, 18.599], [1.451, 8.642, 22.65], [8.446, 3.392, 22.645], [10.193, 3.422, 20.688], [9.11, 8.124, 15.302], [1.638, 6.214, 17.23], [10.102, 8.649, 18.496], [8.401, 9.94, 18.776], [6.696, 3.425, 20.693], [6.698, 0.902, 20.895], [8.45, 8.643, 22.658], [6.87, 7.767, 17.147], [10.195, 8.237, 13.7], [6.696, 4.681, 22.277], [6.829, 3.293, 18.364], [4.896, 4.729, 15.766], [9.642, 9.661, 16.528], [8.453, 0.585, 22.706], [7.985, 6.162, 17.406], [1.454, 2.229, 19.174], [6.044, 0.397, 14.088], [8.572, 7.35, 19.066], [9.998, 6.657, 11.874], [3.206, 8.674, 20.699], [3.21, 7.648, 17.082], [8.449, 7.27, 21.186], [9.022, 10.275, 10.266], [7.394, 9.862, 9.439], [5.412, 0.035, 12.858], [2.587, 1.996, 16.99], [6.611, 6.677, 14.318], [3.375, 4.913, 17.335], [6.819, 4.421, 12.622], [1.365, 9.29, 14.227], [8.347, 6.332, 15.441], [9.944, 7.994, 12.252], [1.467, 0.971, 12.184], [9.633, 9.012, 11.519], [6.863, 10.316, 16.59], [6.502, 4.688, 14.672], [4.695, 9.251, 15.618], [7.42, 2.377, 16.682], [6.577, 2.572, 14.595]]}, "run_times": ["melt and quench of 2 cells with the learned potential PET-MAD, 64 runs (161 atoms): 2,740 to 5,607 s each on 4 vCPUs (AMD EPYC, Intel Xeon).", "r²SCAN relaxation, 128 runs (161 atoms): 110 to 922 s each on 16 vCPUs (AMD EPYC, Intel Xeon).", "HSE06 single point, 4 runs (161 atoms): 529 to 701 s each on 16 vCPUs (AMD EPYC, Intel Xeon)."]}